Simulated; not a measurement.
{"formula": "MgZn4S5", "space_group": "P3m1", "property": "elastic stiffness", "method": {"name": "r²SCAN, from the stresses under strains of about 1% with the atoms relaxed, at 0 K", "program": "dft", "known_error": "In our tests of r²SCAN on semiconductors and insulators without moments, the bulk modulus was typically 6% from the measured one (167 crystals), and the shear modulus 4%, mostly too high (57)."}, "notes": ["The constants are the independent ones, in Voigt's notation, with x along a and y in the plane of a and b.", "The first three moduli are a polycrystal's, as Hill's means of Reuss's and Voigt's bounds, and they give the sound speeds and the Debye temperature. The hydrostatic bulk modulus is a single crystal's, in the limit of zero pressure. The minimum conductivity is Cahill's estimate of what vibrations alone would carry in the same solid fully disordered, at high temperature, and isn't the crystal's.", "An elastically stable crystal can still have unstable vibrations.", "The remaining notes are on the crystal's structure and ground state.", "The gap in r²SCAN is typically 20 to 30% too narrow, by our tests."], "values": {"bulk_modulus_GPa": 73.6, "shear_modulus_GPa": 30.8, "young_modulus_GPa": 81.0, "poisson_ratio": 0.32, "elastically_stable": true, "elastic_constants_GPa": {"C11": 118, "C12": 55.8, "C13": 44.2, "C33": 139, "C44": 25.0, "C14": -0.4}, "density_g_per_cm3": 3.67, "hydrostatic_bulk_modulus_GPa": 73.5, "bulk_modulus_bounds_GPa": [73.5, 73.7], "shear_modulus_bounds_GPa": [30.0, 31.5], "universal_anisotropy_index": 0.26, "bulk_over_shear_modulus": 2.39, "young_moduli_along_x_y_z_GPa": [86.7, 86.7, 117], "linear_compressibilities_along_x_y_z_per_TPa": [4.7, 4.7, 4.19], "longitudinal_sound_speed_km_per_s": 5.59, "transverse_sound_speed_km_per_s": 2.9, "mean_sound_speed_km_per_s": 3.24, "debye_temperature_K": 354, "minimum_lattice_thermal_conductivity_W_per_m_K": 0.85}, "structure": {"cell": {"a": 3.844, "c": 31.549}, "sites": [["Mg", "1a", 0, 0, 0], ["Mg", "1a", 0, 0, 0.2048], ["Zn", "1a", 0, 0, 0.4055], ["Zn", "1a", 0, 0, 0.6023], ["Zn", "1a", 0, 0, 0.7991], ["Zn", "1b", "1/3", "2/3", 0.1022], ["Zn", "1b", "1/3", "2/3", 0.3071], ["Zn", "1b", "1/3", "2/3", 0.5039], ["Zn", "1b", "1/3", "2/3", 0.7007], ["Zn", "1b", "1/3", "2/3", 0.8974], ["S", "1a", 0, 0, 0.1269], ["S", "1a", 0, 0, 0.3313], ["S", "1a", 0, 0, 0.5281], ["S", "1a", 0, 0, 0.725], ["S", "1a", 0, 0, 0.9221], ["S", "1b", "1/3", "2/3", 0.0283], ["S", "1b", "1/3", "2/3", 0.2331], ["S", "1b", "1/3", "2/3", 0.4297], ["S", "1b", "1/3", "2/3", 0.6266], ["S", "1b", "1/3", "2/3", 0.8233]], "relaxed_in": "r²SCAN", "starting_structure": "a calculated one from the Alexandria database"}, "ground_state": {"method": "r²SCAN", "program": "dft", "energy_above_hull_meV_per_atom": 18, "magnetic_order": "none"}, "run_times": {"this_property": ["r²SCAN relaxation in a fixed cell for the elastic constants, 5 runs (20 atoms, 64 k-points): from 11 s (2 steps) to 37 s (5 steps) on 16 vCPUs (AMD EPYC), summing to 2.2 min."]}}